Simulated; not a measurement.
{"formula": "HfZr4N6", "space_group": "Cmcm", "property": "optical response and colour of a metal", "method": {"name": "r²SCAN", "program": "dft", "known_error": "In our tests on 21 metals, its reflectance near 633 nm missed the measured one by 4 percentage points in the median, but by 19 to 28 in copper, TiN and AuAl₂, and in an earlier test by 38 in VN."}, "notes": ["The spectrum is that of independent particles, without local fields or spin–orbit coupling. The free electrons' damping isn't calculated, but taken as 0.1 eV. The transitions between bands are smeared by 0.1 eV, and their lifetimes, which would smooth peaks and dips, are left out.", "A reflectance is a flat surface's at normal incidence, and the colour is that of its mirror reflection in daylight. They and ε are means over polarisations. The film is free-standing and has that mean ε, and the sunlight is AM1.5G. The sphere is far smaller than the wavelength, and a value for a range is a mean over photon energy. The dip is the lowest clear local minimum from 390 to 750 nm, and its place is only rough.", "The lowest plasmon is taken as the first energy at which ε₁ rises through zero with an ε₂ under 2, or under 5 if that zero is sharp. The strongest peak of energy loss can lie far higher. Over 8 eV ε₁ often grazes zero, so the plasmon can be many eV wide, and another zero could have counted. Its energy hasn't been tested against measurement."], "values": {"unscreened_plasma_energy_of_free_electrons_eV": 3.38, "least_unscreened_plasma_energy_over_polarisations_eV": 2.02, "polarisation_of_plasmon_and_onset": "along a", "lowest_plasmon_eV": 14.93, "interband_onset_eV": null, "reflectance_percent": {"450 nm": 23, "550 nm": 15, "633 nm": 21, "650 nm": 26}, "permittivity_at_633_nm": {"ε1": 2.5, "ε2": 2.9}, "dip_in_reflectance": {"wavelength_nm": 560, "reflectance_percent": 15}, "interband_ε2": {"0.5 eV": 30, "0.75 eV": 18, "1 eV": 18, "1.25 eV": 11, "1.5 eV": 4.7, "2 eV": 2.9, "3 eV": 3.5, "5 eV": 6.5}, "colour_CIELAB": {"L*": 47, "a*": 10, "b*": -12, "C*": 15}, "sunlight_absorbed_by_an_opaque_piece_percent": 58, "daylight_through_a_10_nm_film_percent": 74, "width_of_hyperbolic_range_eV": 0.17, "absorption_of_a_small_sphere_in_water_um2_per_um3": {"400 to 700 nm": 12, "700 to 1350 nm": 16}, "mean_interband_ε2_from_800_to_2500_nm": 15}, "structure": {"cell": {"a": 3.134, "b": 10.629, "c": 16.109}, "sites": [["Hf", "4c", 0, 0.1452, 0.25], ["Zr", "8f", 0, 0.1037, 0.6386], ["Zr", "8f", 0, 0.3654, 0.5471], ["N", "4a", 0, 0, 0], ["N", "4c", 0, 0.7897, 0.25], ["N", "8f", 0, 0.2711, 0.0855], ["N", "8f", 0, 0.4573, 0.6677]], "relaxed_in": "r²SCAN", "starting_structure": "a calculated one from the Alexandria database"}, "ground_state": {"method": "r²SCAN", "program": "dft", "energy_above_hull_meV_per_atom": 39, "magnetic_order": "none"}, "notes_on_the_results": {"notes": ["The free electrons' plasma energy is 3.38 eV (4.7 along a, 2.8 along b and 2.0 along c). The plasmon is given for light polarised along a, where the crystal conducts best. That polarisation's ε₁ first rises through zero at 1.95 eV, but with an ε₂ of 2.3 that is too damped to count as a plasmon. With such a loss a zero counts only if its width is under a fifth of its energy, and this one's width is 0.44 eV. The lowest zero that is sharp, or has little loss, is the plasmon at 14.93 eV. By axis, the lowest plasmons are: none under 8 eV (a zero at 1.95 eV is too damped) along a, 1.94 eV (a zero at 0.62 eV is too damped) along b and none under 8 eV (a zero at 0.78 eV is too damped) along c.", "For light polarised along a, the ε₂ of the transitions between bands is already over 1 at 0.3 eV, the lowest energy that is looked at, so no onset is given. A clear window, in which it stays under 1 just above the plasmon, is looked for only where the plasmon lies under 5 eV.", "At 633 nm, depending on the polarisation, it reflects 21% along a, 17% along b and 26% along c, a contrast of 9 points.", "Between 0.5 and 5 eV, a small sphere of it in water absorbs with its most prominent peak at 1.73 eV, where its cross-section for each volume is 42 μm² per μm³ and ε is −3.2 + 2.8i for the polarisation that absorbs most. The sphere's plasmon needs ε₁ near −3.5 and a small ε₂.", "From 1.58 eV to 1.75 eV the crystal is hyperbolic: ε₁ is negative for one polarisation and positive for another, and in both larger in size than ε₂. The loss matters least at 1.67 eV, where ε is −3.6 + 3.7i along a, −4.6 + 3.1i along b and 4.6 + 3.1i along c. Its lower end is set by the positive ε₁, and just beyond it ε is 3.2 + 3.4i along c. Its upper end is set by the negative ε₁, and just beyond it ε is −2.6 + 2.7i along b."]}, "run_times": {"this_property": ["r²SCAN single point with independent-particle optics (22 atoms, 216 k-points, 108-point k-mesh for the optics, 242 bands, k·p interpolation between the k-points): 69 s on 16 vCPUs (AMD EPYC)."]}}